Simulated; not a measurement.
{"formula": "Ni9InSn2", "space_group": "P4/mmm", "property": "relaxed structure and formation energy", "method": {"name": "r²SCAN", "program": "dft", "known_error": "On magnetic metals in our tests, it missed measured formation enthalpies by 0.08 eV per atom and volumes by 2% on average. Its competing phases and elements may have used any of our builds. Put on one zero, their energies agreed within 0.13 meV per atom in nine of ten, but about one magnetic run in fifty ended in another state."}, "notes": ["A learned potential took the relaxation's first steps, and DFT finished it. No distortion of lower symmetry was looked for, except any that an order of spins or orbitals brings, so the crystal may be unstable against one.", "The values with spin–orbit coupling rest on a further run, with no atom moved and the spins started along c. All the others leave it out.", "The hull is built from a list of measured and predicted phases of these elements, in the same method. Most of those were relaxed by a learned potential and then loosely by DFT, which in a few left the potential's cell as it was.", "In our tests the cohesive energies of 22 transition metals missed by 0.4 eV per atom on average, and a compound carries its elements' errors in proportion.", "The states at the Fermi level are averaged over about 0.1 eV.", "A label such as Ni1 counts that element's sites, in the structure's order.", "Our list of phases has no other structure of this formula, so none was compared.", "r²SCAN puts grey tin, the reference for Sn, about 0.1 eV per atom too far below white tin, the metal (against the real difference in Mehl et al., arXiv:2010.07168). So a metal's formation energy can be about 0.1 eV too high for each Sn atom, as our fit to measured intermetallics also finds, with a wide scatter. That changes its energy above the hull only where elemental Sn is a competing phase."], "caution": "Some of these results are doubtful; see the notes after them.", "structure": {"cell": {"a": 3.693, "c": 11.072}, "sites": [["Ni", "1a", 0, 0, 0], ["Ni", "2e", 0, 0.5, 0.5], ["Ni", "2g", 0, 0, 0.3346], ["Ni", "4i", 0, 0.5, 0.1676], ["In", "1c", 0.5, 0.5, 0], ["Sn", "2h", 0.5, 0.5, 0.3331]], "relaxed_in": "r²SCAN", "before_relaxation": {"source": "a calculated one from the Alexandria database", "space_group": "P4/mmm", "cell": {"a": 3.736, "c": 11.203}, "sites": [["Ni", "1a", 0, 0, 0], ["Ni", "2e", 0, 0.5, 0.5], ["Ni", "2g", 0, 0, 0.3348], ["Ni", "4i", 0, 0.5, 0.1682], ["In", "1c", 0.5, 0.5, 0], ["Sn", "2h", 0.5, 0.5, 0.3328]]}}, "values": {"formation_energy_eV_per_atom": -0.098, "energy_above_hull_meV_per_atom": 29, "cohesive_energy_eV_per_atom": 4.33, "band_gap_eV": 0.0, "states_at_fermi_level_per_eV_per_atom": 0.68, "unenhanced_sommerfeld_coefficient_mJ_per_K2_per_mol_of_atoms": 1.6, "density_g_per_cm3": 9.68, "volume_Å3_per_atom": 12.58, "magnetic_order": "ferromagnetic", "kind_of_order_is_decided_in_this_method": false, "net_moment_μB_per_formula_unit": 1.34, "formation_energy_with_spin_orbit_eV_per_atom": -0.098, "band_gap_with_spin_orbit_eV": 0.0, "states_at_fermi_level_with_spin_orbit_per_eV_per_atom": 0.66, "dimensions_of_bonding": 3, "is_polar": false, "nearest_neighbours_Å": {"Ni–Ni": 2.6, "Ni–Sn": 2.6, "Ni–In": 2.61}, "neighbours": {"Ni1": "4 In at 2.61 Å and 8 Ni at 2.62 Å [cuboctahedron]", "Ni2": "8 Ni (4 at 2.60 and 4 at 2.61 Å) and 4 Sn at 2.61 Å [cuboctahedron]", "Ni3": "8 Ni (4 at 2.60 and 4 at 2.61 Å) and 4 Sn at 2.61 Å [cuboctahedron]", "Ni4": "2 Sn at 2.60 Å, 8 Ni (6 at 2.61 and 2 at 2.62 Å) and 2 In at 2.62 Å [cuboctahedron]", "In": "12 Ni (4 at 2.61 and 8 at 2.62 Å) [cuboctahedron]", "Sn": "12 Ni (4 at 2.60 and 8 at 2.61 Å) [cuboctahedron]"}, "shortest_distances_of_other_pairs_Å": {"In–Sn": 3.69, "In–In": 3.69, "Sn–Sn": 3.69}, "lowest_mixture_of_other_formulas": [{"formula": "Ni3Sn2", "space_group": "Pnma", "share_of_atoms": 0.417, "formation_energy_eV_per_atom": -0.215, "structure_is_from": "the Materials Project"}, {"formula": "Ni", "share_of_atoms": 0.417}, {"formula": "NiIn", "space_group": "P6/mmm", "share_of_atoms": 0.167, "formation_energy_eV_per_atom": -0.222, "structure_is_from": "the Materials Project"}], "energy_above_that_mixture_meV_per_atom": 29}, "notes_on_the_results": {"notes": ["The formation energy is relative to ferromagnetic fcc Ni, tetragonal In and grey Sn.", "The relaxed crystal is itself among the listed phases, one from Alexandria.", "The magnetic order is undecided, since the lowest states are too close to rank with confidence. DFT often gives a metal weak moments that the real one lacks, so this one's may not be real."]}, "run_times": {"relaxation_and_ground_state": ["The learned potential PET-OMat, first guess at the structure, which DFT may not use (12 atoms): 8 s on 4 vCPUs (AMD EPYC).", "r²SCAN single point, 11 runs (12 atoms): from 9 s (64 k-points, spin-polarised) to 52 s (196 k-points, spin-polarised, light settings) on 4 vCPUs (AMD EPYC), summing to 4.8 min.", "r²SCAN single point, 5 runs (spin-polarised): from 9 s (24 atoms, 98 k-points, light settings) to 41 s (24 atoms, 392 k-points) on 16 vCPUs, summing to 1.9 min.", "r²SCAN relaxation (12 atoms, 256 k-points, spin-polarised, 5 steps): 19 s on 16 vCPUs (Intel Xeon).", "r²SCAN single point, 5 runs (24 atoms, spin-polarised, light settings): from 71 s to 2.8 min (both of those: 100 k-points) on 16 vCPUs, summing to 10 min.", "r²SCAN single point with band energies (12 atoms, 784 k-points, bands at 149 k-points, spin-polarised): 47 s on 16 vCPUs (Intel Xeon).", "r²SCAN single point with density of states (12 atoms, 128 k-points, 1,024-point k-mesh for the density of states, spin-polarised): 17 s on 16 vCPUs (Intel Xeon).", "r²SCAN+SOC single point with density of states (12 atoms, 128 k-points, 1,024-point k-mesh for the density of states): 56 s on 16 vCPUs (AMD EPYC).", "Together these used 4.1 vCPU-hours."]}}